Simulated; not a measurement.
{"formula": "Y2CoSi3", "space_group": "Fmmm", "property": "relaxed structure and formation energy", "method": {"name": "r²SCAN", "program": "dft", "known_error": "On magnetic metals in our tests, it missed measured formation enthalpies by 0.08 eV per atom and volumes by 2% on average. Its competing phases and elements may have used any of our builds. Put on one zero, their energies agreed within 0.13 meV per atom in nine of ten, but about one magnetic run in fifty ended in another state."}, "notes": ["A learned potential took the relaxation's first steps, and DFT finished it. No distortion of lower symmetry was looked for, except any that an order of spins or orbitals brings, so the crystal may be unstable against one.", "The hull is built from a list of measured and predicted phases of these elements, in the same method. Most of those were relaxed by a learned potential and then loosely by DFT, which in a few left the potential's cell as it was.", "In our tests the cohesive energies of 22 transition metals missed by 0.4 eV per atom on average, and a compound carries its elements' errors in proportion.", "The states at the Fermi level are averaged over about 0.1 eV.", "A label such as Y1 counts that element's sites, in the structure's order.", "The formation energy is relative to hcp Y (ferromagnetic in r²SCAN, unlike the real metal; the moments lower that metal by about 40 meV per Y atom), ferromagnetic fcc Co (lower in r²SCAN than its usual form) and diamond Si.", "r²SCAN puts the magnetic metals Cr, Fe and Co too low in energy beside many of their compounds, so one that has been made can seem unstable, most of all where that element is among its competing phases. In our tests, the formation energies of CoSb, Co₂P, Zr₂Co, HfCo₂, FeGe, FeSi and Cr₃Si lay about 0.1 to 0.2 eV per atom above measured ones, but those of Pt's alloys with Cr or Fe (CrPt₃, FePt, FePt₃ and Fe₃Pt) lay about as far below."], "caution": "Some of these results are doubtful; see the notes after them.", "structure": {"cell": {"a": 7.948, "b": 8.107, "c": 13.73}, "sites": [["Y", "8f", 0.25, 0.25, 0.25], ["Y", "8h", 0, 0.2492, 0], ["Co", "8i", 0, 0, 0.1658], ["Si", "8i", 0, 0, 0.3272], ["Si", "16n", 0.241, 0, 0.0864]], "relaxed_in": "r²SCAN", "before_relaxation": {"source": "a calculated one from the Alexandria database", "space_group": "Fmmm", "cell": {"a": 7.987, "b": 8.072, "c": 13.806}, "sites": [["Y", "8f", 0.25, 0.25, 0.25], ["Y", "8h", 0, 0.2503, 0], ["Co", "8i", 0, 0, 0.1662], ["Si", "8i", 0, 0, 0.328], ["Si", "16n", 0.2417, 0, 0.0861]]}}, "values": {"formation_energy_eV_per_atom": -0.774, "energy_above_hull_meV_per_atom": 27, "cohesive_energy_eV_per_atom": 5.27, "band_gap_eV": 0.0, "states_at_fermi_level_per_eV_per_atom": 0.35, "unenhanced_sommerfeld_coefficient_mJ_per_K2_per_mol_of_atoms": 0.82, "density_g_per_cm3": 4.82, "volume_Å3_per_atom": 18.43, "magnetic_order": "antiferromagnetic", "kind_of_order_is_decided_in_this_method": false, "net_moment_μB_per_formula_unit": 0.0, "dimensions_of_bonding": 3, "is_polar": false, "nearest_neighbours_Å": {"Co–Si": 2.2, "Y–Si": 3.03}, "neighbours": {"Y1": "8 Si at 3.03 Å and 4 Co at 3.06 Å", "Y2": "10 Si (4 at 3.03, 2 at 3.12 and 4 at 3.13 Å) and 2 Co at 3.04 Å", "Co": "3 Si (2 at 2.20 and 1 at 2.22 Å) and 6 Y (2 at 3.04 and 4 at 3.06 Å)", "Si1": "1 Co at 2.22 Å, 2 Si at 2.38 Å and 6 Y (4 at 3.03 and 2 at 3.12 Å)", "Si2": "1 Co at 2.20 Å, 2 Si at 2.37 and 2.38 Å and 6 Y (4 at 3.03 and 2 at 3.13 Å)"}, "shortest_distances_of_other_pairs_Å": {"Y–Y": 3.97}, "lowest_mixture_of_other_formulas": [{"formula": "YCoSi2", "space_group": "P2_1/m", "share_of_atoms": 0.667, "formation_energy_eV_per_atom": -0.752, "structure_is_by_analogy": true}, {"formula": "YSi", "space_group": "Cmcm", "share_of_atoms": 0.333, "formation_energy_eV_per_atom": -0.9, "structure_is_from": "the Materials Project"}], "energy_above_that_mixture_meV_per_atom": 27}, "notes_on_the_results": {"notes": ["Another structure of this formula, one built by analogy in space group P6/mmm, lies 4 meV per atom below the crystal, which counts as a tie, and has nearly the same volume.", "The magnetic order is undecided, since the lowest states are too close to rank with confidence. Only some starts reach its moments, and DFT often gives such a metal moments that the real one lacks, so this one's may not be real."]}, "run_times": {"relaxation_and_ground_state": ["The learned potential PET-OMat, first guess at the structure, which DFT may not use (12 atoms): 9 s on 4 vCPUs (AMD EPYC).", "r²SCAN single point, 9 runs (12 atoms): from 13 s (144 k-points, light settings) to 34 s (144 k-points, spin-polarised, light settings) on 4 vCPUs (AMD EPYC), summing to 3.4 min.", "r²SCAN single point, 9 runs (24 atoms, spin-polarised): from 15 s (72 k-points, light settings) to 48 s (192 k-points) on 16 vCPUs (AMD EPYC), summing to 3.8 min.", "r²SCAN relaxation (12 atoms, 192 k-points, 5 steps): 14 s on 16 vCPUs (AMD EPYC).", "r²SCAN single point with band energies (24 atoms, 192 k-points, bands at 112 k-points, spin-polarised): 80 s on 16 vCPUs (AMD EPYC).", "Together these used 1.7 vCPU-hours."]}}